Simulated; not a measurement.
{"formula": "Tl2BiFeO6", "space_group": "C2/c", "property": "relaxed structure and formation energy", "method": {"name": "r²SCAN+U (U = 2.5 eV on Fe)", "program": "dft", "known_error": "On oxides and halides with a U in our tests, it missed measured formation enthalpies by 0.03 eV per atom and volumes by 1% on average. Its competing phases and elements may have used any of our builds. Put on one zero, their energies agreed within 0.13 meV per atom in nine of ten, but about one magnetic run in fifty ended in another state."}, "notes": ["A learned potential took the relaxation's first steps, and DFT finished it. No distortion of lower symmetry was looked for, except any that an order of spins or orbitals brings, so the crystal may be unstable against one.", "The values with spin–orbit coupling rest on a further run, with no atom moved and the spins started along c. All the others leave it out. In our tests on four compounds of Pb, formation energies lay 0.12 eV per atom below measured enthalpies on average without the coupling, and 0.03 below with it.", "The hull is built from a list of measured and predicted phases of these elements, in the same method. Most of those were relaxed by a learned potential and then loosely by DFT, which in a few left the potential's cell as it was.", "The energies of the metals with a U, and of O₂, F₂ and Cl₂, each have a shift that is fitted to measured formation enthalpies.", "A label such as O1 counts that element's sites, in the structure's order.", "Our list of phases has no other structure of this formula, so none was compared.", "Its gap is called direct or indirect in the zone of the magnetic cell, which is twice as large as the crystal's primitive cell and folds its bands.", "In our tests on oxides, the gap in r²SCAN with a U missed measured ones by 0.5 eV on average, and was about as often too wide as too narrow.", "r²SCAN+U can choose the wrong magnetic order, or give one to a crystal that really has none."], "structure": {"cell": {"a": 10.368, "b": 10.114, "c": 5.769, "beta": 94.24}, "sites": [["Tl", "8f", 0.1851, 0.1048, 0.3047], ["Bi", "4e", 0, 0.3975, 0.25], ["Fe", "4e", 0, 0.7808, 0.25], ["O", "8f", 0.0966, 0.2462, 0.0689], ["O", "8f", 0.1124, 0.3651, 0.6073], ["O", "8f", 0.1267, 0.0851, 0.6559]], "relaxed_in": "r²SCAN+U (U = 2.5 eV on Fe)", "before_relaxation": {"source": "a calculated one from the Alexandria database", "space_group": "C2/c", "cell": {"a": 10.478, "b": 10.102, "c": 5.896, "beta": 95.25}, "sites": [["Tl", "8f", 0.1823, 0.1016, 0.3], ["Bi", "4e", 0, 0.4034, 0.25], ["Fe", "4e", 0, 0.774, 0.25], ["O", "8f", 0.096, 0.246, 0.0649], ["O", "8f", 0.1099, 0.3824, 0.6196], ["O", "8f", 0.1277, 0.0929, 0.6502]]}}, "values": {"formation_energy_eV_per_atom": -1.079, "energy_above_hull_meV_per_atom": 126, "band_gap_eV": 1.59, "gap_is_direct": false, "least_direct_gap_eV": 1.62, "density_g_per_cm3": 8.47, "volume_Å3_per_atom": 15.08, "magnetic_order": "antiferromagnetic", "kind_of_order_is_decided_in_this_method": true, "net_moment_μB_per_formula_unit": 0.0, "formation_energy_with_spin_orbit_eV_per_atom": -1.022, "band_gap_with_spin_orbit_eV": 1.57, "dimensions_of_bonding": 3, "is_polar": false, "nearest_neighbours_Å": {"Fe–O": 1.99, "Tl–O": 2.13, "Bi–O": 2.14}, "neighbours": {"Tl": "4 O (1 at 2.13, 1 at 2.14 and 2 at 2.17 Å) [TlO₄ tetrahedron, angles 97 to 121°]", "Bi": "6 O (2 at 2.14, 2 at 2.32 and 2 at 2.82 Å)", "Fe": "6 O (2 at 1.99, 2 at 2.05 and 2 at 2.09 Å) [FeO₆ octahedron, angles 79 to 98°]", "O1": "1 Fe at 2.05 Å, 1 Tl at 2.13 Å and 1 Bi at 2.14 Å", "O2": "1 Fe at 2.09 Å, 1 Tl at 2.14 Å and 2 Bi at 2.32 and 2.82 Å", "O3": "1 Fe at 1.99 Å and 2 Tl at 2.17 Å"}, "shortest_distances_of_other_pairs_Å": {"Bi–Fe": 3.4, "Tl–Fe": 3.51, "Tl–Bi": 3.53, "Bi–Bi": 3.55, "Tl–Tl": 3.58}, "lowest_mixture_of_other_formulas": [{"formula": "Tl2O3", "space_group": "Ia-3", "share_of_atoms": 0.5, "formation_energy_eV_per_atom": -0.872, "structure_is_from": "the Materials Project"}, {"formula": "Bi2O3", "space_group": "P2_1/c", "share_of_atoms": 0.25, "formation_energy_eV_per_atom": -1.373, "structure_is_from": "the Materials Project"}, {"formula": "Fe2O3", "space_group": "R-3c", "share_of_atoms": 0.25, "formation_energy_eV_per_atom": -1.703, "structure_is_from": "the Materials Project"}], "energy_above_that_mixture_meV_per_atom": 126}, "notes_on_the_results": {"notes": ["Through its 4 O, Tl shares corners with 2 Tl (Tl–O–Tl 111°), 3 Bi and 4 Fe. Through its 6 O, Bi shares edges with 2 Bi and 3 Fe, and corners with 6 Tl. Through its 6 O, Fe shares edges with 3 Bi, and corners with 8 Tl.", "The formation energy is relative to hcp Tl, rhombohedral Bi, Fe's fitted energy and O₂'s fitted energy.", "Occupations of the d shells' natural orbitals, out of 1 for each spin, with U = 2.5 eV on Fe: Fe, majority 1.00 × 2, 0.99 × 2, 0.98 and minority 0.26, 0.24, 0.10, 0.09, 0.08."]}, "run_times": {"relaxation_and_ground_state": ["The learned potential PET-OMat, first guess at the structure, which DFT may not use (20 atoms): 13 s on 4 vCPUs (AMD EPYC).", "r²SCAN+U single point, 9 runs (20 atoms): from 13 s (24 k-points, light settings) to 1.7 min (30 k-points, spin-polarised) on 4 vCPUs (Intel Xeon), summing to 5.8 min.", "r²SCAN+U single point, 10 runs (spin-polarised): from 6 s (40 atoms, 12 k-points, light settings) to 92 s (40 atoms, 64 k-points) on 16 vCPUs, summing to 4.0 min.", "r²SCAN+U relaxation (20 atoms, 30 k-points, spin-polarised, 9 steps): 14 s on 16 vCPUs (AMD EPYC).", "r²SCAN+U single point with band energies, 4 runs (40 atoms, spin-polarised): from 29 s (12 k-points, bands at 15 k-points) to 2.6 min (64 k-points, bands at 76 k-points) on 16 vCPUs (Intel Xeon), summing to 6.0 min.", "r²SCAN+U+SOC single point with band energies (40 atoms, 12 k-points, bands at 15 k-points): 2.1 min on 16 vCPUs (Intel Xeon).", "Together these used 3.7 vCPU-hours."]}}